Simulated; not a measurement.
{"formula": "KI", "space_group": "Fm-3m", "property": "the elastic constants, and the bulk, shear and Young's moduli", "method": {"name": "small strains, starting from the crystal as relaxed in SCAN", "program": "VASP 6.6.1", "run_in": "SCAN", "as_run": ["VASP strained the relaxed crystal, in SCAN."], "in_general": "The cell is strained slightly along each independent direction, its atoms are relaxed, and the elastic constants are read from the stresses, in the ground state's own method and magnetic order. The moduli are Hill's means for a dense polycrystal at 0 K. They say how a perfect crystal gives at first, and nothing of when it yields or breaks. Our DFT code, VASP or ABINIT gives the forces and stresses, and our own scripts fit the constants to them. Outside our DFT code they also relax the atoms, and they correct VASP's stress for its cutoff."}, "notes": ["VASP strained the relaxed crystal, in SCAN."], "caution": "Some of these results are doubtful; see the notes after them.", "structure": {"cell": {"a": 7.052}, "sites": [["K", "4a", 0, 0, 0], ["I", "4b", 0.5, 0.5, 0.5]], "relaxed_in": "SCAN", "starting_structure": "a measured one from the Crystallography Open Database"}, "values": {"bulk_modulus_in_GPa": 13, "shear_modulus_in_GPa": 7, "Young's_modulus_in_GPa": 17}, "notes_on_the_results": {"notes": ["Elastic constants in GPa (atoms relaxed under strains of about 1%): C₁₁ = 32.0, C₁₂ = 3.4, C₄₄ = 3.9.", "A polycrystal, by Hill's mean: bulk modulus 12.9 GPa, shear modulus 6.8 GPa, Young's modulus 17.3 GPa, Poisson's ratio 0.28. The crystal is so anisotropic that the mean is only a rough guide, since Reuss's and Voigt's bounds put the shear modulus between 5.5 and 8.1 GPa."]}, "run_times": {"this_calculation": ["The learned potential PET-OMat, finite-difference Hessian to precondition DFT's relaxation, 2 runs (2 atoms): 1 s each on 4 vCPUs (AMD EPYC).", "VASP, SCAN relaxation in a fixed cell for the elastic constants, 2 runs (2 atoms, 6×6×6 k-mesh, 1 step): 32 to 41 s each on 4 vCPUs (Intel Xeon).", "Together these used 5.0 vCPU-minutes."]}}